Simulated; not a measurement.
{"formula": "La7Sc", "space_group": "Fm-3m", "property": "Bader charges", "method": {"name": "r²SCAN, with Bader's analysis of the density", "program": "our DFT code", "known_error": "In our tests on over 100 crystals, our DFT code's and VASP's mean charges of an element differed by 0.01 e in the median, and by about 0.3 e at most, in perchlorates, where our DFT code's match a calculation with all the electrons."}, "notes": ["Sites are numbered by element in the order of the structure's list, and are given only where an element's atoms differ by 0.05 e or more.", "A Bader charge is not an oxidation state: in a salt it's usually smaller, and in an alloy it also counts how the atoms share the space.", "Our own script averages the atoms' charges, and gives any maximum of the density on a bond between two like atoms of a non-metal or metalloid to those atoms.", "Electrons between the atoms, as in an electride, count as an atom's unless the density has a maximum there."], "caution": "The crystal's structure or ground state is in some doubt; see the notes after the results.", "structure": {"cell": {"a": 10.406}, "sites": [["La", "4a", 0, 0, 0], ["La", "24d", 0, 0.25, 0.25], ["Sc", "4b", 0.5, 0.5, 0.5]], "relaxed_in": "r²SCAN", "starting_structure": "a calculated one from the Alexandria database"}, "values": {"mean_charges_e": {"La": 0.03, "Sc": -0.2}, "charges_of_unlike_sites_e": {"La1": -0.07, "La2": 0.05}, "mean_basin_volumes_Å3": {"La": 35.7, "Sc": 32.0}}, "ground_state": {"method": "r²SCAN", "program": "our DFT code", "energy_above_hull_meV_per_atom": 28, "magnetic_order": "antiferromagnetic"}, "notes_on_the_results": {"notes": ["The remaining notes are on the crystal's structure and ground state.", "Only some starts reach its moments, and DFT often gives such a metal moments that the real one lacks, so this one's may not be real."]}, "run_times": {"this_property": ["Our DFT code, r²SCAN single point with Bader charges, 2 runs (16 atoms, 256 k-points, spin-polarised): 65 to 97 s each on 16 vCPUs (AMD EPYC)."]}}